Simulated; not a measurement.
{"fragment": "Al(CH3CH(CH3)O)(CH3)2", "formula": "AlC5H13O", "face": "Al₃Ti(110)", "about": "Part of a network of reactions for the thermal atomic layer deposition of Al3Ti on itself. The slab was cut from the crystal at rev-vdW-DF2's lattice (a = 3.833, c = 8.610 Å), and is 8.1 Å thick, with its lowest 57% of atoms held and Al outermost. In rev-vdW-DF2 it had the lowest surface energy of 23 endings of 9 low-index faces that aren't polar, each in its smallest cell, at chemical potentials midway between those of the film's equilibria with its two neighbouring solids. In rev-vdW-DF2's tests of this slab with Cl, CO and an adatom, a finer k-mesh than the energies' moved an energy of adsorption by up to 0.03 eV (1.9%), a wider cell (where the site was the same) by 0.007 eV (0.5%), and more held layers by 0.07 eV (4.5%), where the percentages are of those energies' mean size.", "method": "Plane-wave PAW DFT. rev-vdW-DF2 made the structures and vibrations, from starts that learned potentials proposed, and r²SCAN+rVV10, optB88-vdW and RPBE are single points on those structures. optB88-vdW is close kin to rev-vdW-DF2, so their agreement shows little, and RPBE has no dispersion, so it binds large fragments too weakly. A star marks what is adsorbed. Each fragment is alone in its cell on a clean face, where a film that grows is crowded and rough. Energies are electronic, with no zero-point energy unless they say so. The slab is Al66Ti18, with its lowest 48 atoms held, in a cell of 1.40 nm² by 27.5 Å, with a dipole correction. Its k-mesh is 2×2 shifted for structures and 3×3 shifted for energies, which are extrapolated from a Gaussian smearing of 0.2 eV. Each energy had a search for lower electronic states. rev-vdW-DF2's also tested for a magnet, and the other methods have spin only where it found one. Free molecules and solids were relaxed in rev-vdW-DF2 too, in cells and meshes of their own, and each method has one cutoff for them and the slab. Atoms count as bonded within 1.22 times the sum of their covalent radii plus 0.1 Å, and hollows of different stacking aren't told apart. Wavenumbers are with the slab held still, so by the reduced mass the stretch of a bond to one of its atoms is too low, by up to about half where that atom is much the lighter.", "search": "The learned potential PET-MAD relaxed 112 starts, which were made by docking it at random sites. It then tried 96 changes to the lowest. Another learned potential relaxed 144 more starts. DFT relaxed 5 of the proposed structures.", "known_errors": ["Against 9 binding energies of H, O and small molecules on Ru, Rh and Ir, derived from measurements, the mean absolute error was 0.33 eV (29% of the mean size) in rev-vdW-DF2, 0.49 (43%) in r²SCAN+rVV10, 0.33 (29%) in optB88-vdW and 0.29 (25%) in RPBE. In rev-vdW-DF2, all of them were too strong. RPBE's error is mostly that of NH₃ and two alkanes, which it binds too weakly or not at all. In rev-vdW-DF2, 7 differences between them of over 0.2 eV (0.61 on average) were 25% off, and 100% had the right sign. So rev-vdW-DF2 missed our pass mark (0.2 eV and 25%, with differences under 50% off and 85% right in sign). Trends between faces are barely tested. No measured case had a halogen, a precursor or a large ligand, or was on Mo or a compound.", "In all 26 whole reactions that were checked against tabulated enthalpies (of metal halides, carbonyls and RuO₄), all four methods put the way from the gaseous precursor to the film too far uphill, by a mean 1.6 to 1.9 eV a molecule (47% to 57% of the mean size). Their spread doesn't show this error, and how it's shared among the steps is unknown.", "A random 75 early fragments were searched again, about three times as hard and from another seed. In rev-vdW-DF2 that found a state over 0.1 eV lower (3% of a mean formation energy) in 6 of them, by at most 0.8 eV. The larger ones among them had had about 50 to 65 starts on PET-MAD, where later ones have 112."], "first_starts_that_became_something_else_on_PET-MAD": {"Al(CH3CH(CH3)O)(CH3)* + CH3*": 11}, "run_times": ["a search for a fragment's poses with the learned potential PET-MAD (104 atoms): 1,168 s on 16 vCPUs (Intel Xeon).", "relaxations with a learned potential, and not DFT (104 atoms): 42 s on one shared H100.", "rev-vdW-DF2 relaxation of a slab, 6 runs (84 to 104 atoms): 22 to 768 s each on 16 vCPUs (AMD EPYC, Intel Xeon).", "rev-vdW-DF2 single point on a slab, with a search for lower electronic states, 2 runs (84 atoms): 15 to 220 s each on 16 vCPUs (AMD EPYC).", "r²SCAN+rVV10 single point on a slab, with a search for lower electronic states (84 atoms): 85 s on 16 vCPUs (AMD EPYC).", "optB88-vdW single point on a slab, with a search for lower electronic states (84 atoms): 29 s on 16 vCPUs (AMD EPYC).", "RPBE single point on a slab, with a search for lower electronic states (84 atoms): 21 s on 16 vCPUs (AMD EPYC)."]}